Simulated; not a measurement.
{"film": "amorphous Ga–Zn oxide (Ga:Zn = 2:1)", "defect": "one H in an oxygen vacancy", "method": "Plane-wave PAW DFT in VASP 6.6.1, with the potentials In_d, Ga_d_GW, Zn, O and H, at 450 eV, in a periodic amorphous cell of about 72 metal atoms, made self-consistent at the one k-point (¼, ¼, ¼). Each run begins with a rough one in PBEsol, which in a charged cell gives a BRMIX warning, as it starts from neutral atoms. Every run is a single point at a structure that r²SCAN relaxed in our DFT code, in a cell that a learned potential had quenched. A defect's structure is a minimum from a search about one site. It needn't be the lowest there, nor its charge the stable one. The cell has one defect for about 100 O, and a uniform background cancels any charge. Its O are matched to the perfect film's by the least movement, which also names any vacant site, and a distance from the defect is from the nearest of that site and its H. r²SCAN and LAK are meta-GGAs, and HSE06 is a screened hybrid. A hyperfine coupling, as ESR or ENDOR sees it, is between the cell's one unpaired electron and a nucleus, with the atoms at rest, scalar relativity and no spin–orbit coupling. It has an isotropic (Fermi contact) part and a dipolar one, and its principal values include both. The core's polarisation is included for O, and left out for the metals. The nuclear g-factors are 5.586 for ¹H, −0.758 for ¹⁷O, 1.231 for ¹¹⁵In, 1.344 for ⁶⁹Ga and 0.350 for ⁶⁷Zn, from PySCF's table. An atom's spin is that within its own sphere, so the atoms' spins add up to less than one, and H's small sphere holds only about 37% of a neutral H atom's. The spread is the share of the atoms over which the spin lies, by the participation ratio of their spins' sizes. The pattern's standard deviation is that in field of all the ESR lines together, resolved splittings included, from the couplings of all the cell's In, Ga and H, taken as those isotopes, over all directions, at a g of 2 and in a much greater field. It isn't one line's width, and where one nucleus gives most of it, ESR may see separate lines. In, Ga and Zn count as bonded to O within 2.65, 2.35 and 2.5 Å, and to H within 2.45, 2.2 and 2.25, and H to O within 1.3.", "film's_making": "The film is modelled by 8 cubic, periodic and stoichiometric cells of 168 atoms, with no surface and no hydrogen of their own. A learned potential cooled each from a melt, at 10 K/ps from 1,900 to 700 K, at no pressure. r²SCAN relaxed the cells to zero pressure, though a cube keeps a shear stress of about 1 GPa, and aged them: it put a vacancy (neutral, and +2) or a proton at each O, or a hydride beside each metal atom, relaxed, undid that and relaxed again, and kept any form that was over 0.04 eV lower with no O–O or metal–metal bond. A wider search can still find lower ones. A sputtered or ALD film isn't made so, and its structure may differ.", "known_errors": "Such a form is almost never the stable one, and many sites have none. Of about 2,100, 99% lay over the mean of the two neighbouring charges in HSE06, and a neutral H atom by 1.7 to 3.2 eV. In eight small radicals in r²SCAN, each element's largest principal values were on average within 3% of those of PySCF with all electrons. In another, whose spin lies in a p orbital of O, r²SCAN's isotropic part there was 50% too large, and HSE06's 4%. At a Zn with spin in its d shell, the core's term that is left out can exceed the isotropic coupling. In six defects' cells in r²SCAN, four k-points moved the largest isotropic coupling by at most 3%, though in three the gap closed, so a larger cell, which wasn't tried, might not hold the electron so. LAK's and HSE06's values are at r²SCAN's structure, and would differ at their own. No second code has repeated a film.", "lab_check": "Against the largest principal values at ten nuclei, of interstitial Zn in ZnSe, H in CaF₂, muonium in MgO and the radicals ZnH, GaO and InO, HSE06's median miss was 5%, with eight within 30%, which passes our bars of 15% and three quarters. r²SCAN's was 5%, and LAK's 6%. But the only Ga and In among them, in GaO and InO, were 46 and 68% too small in HSE06, 30 and 44% in r²SCAN, and 10 and 12% in LAK. We found no measured coupling of a vacancy, or in a film.", "series": "Hyperfine couplings: single H atoms in oxygen vacancies in amorphous Ga–Zn oxide (Ga:Zn = 2:1)", "cell": {"name": "cell 3, site 93", "atoms_with_no_defect": "Ga48 Zn24 O96", "side_Å": 12.69, "film's_density_g/cm³": 5.08}, "charge": "0", "hydrogen_is": "H on metal", "metals_about_the_vacant_site_in_the_perfect_film": "Ga2Zn2", "atoms_within_4_Å_of_the_defect_or_described_below,_by_their_numbers_in_this_cell,_xyz_in_Å": "the vacant site: -0.12 0.02 0.45; H 167: 0.00 0.00 0.00; Zn 59: 1.32 0.98 0.49; Ga 21: 0.29 -1.34 -1.10; Zn 60: -0.69 -1.59 2.17; O 110: -0.46 -2.39 0.31; Ga 40: -1.61 2.07 0.36; O 142: 0.05 -0.09 -2.55; O 92: 1.73 0.11 2.23; O 117: 0.10 2.57 0.65; O 145: 2.15 -1.63 -0.95; O 129: 2.56 1.17 -1.01; O 141: -2.35 1.44 -1.18; O 90: -2.72 1.23 1.79; Ga 28: -1.57 0.73 -2.69; O 113: -1.02 -0.30 3.62; O 121: -3.13 -1.39 0.38; Zn 69: 1.45 1.44 -2.72; O 104: 0.27 2.88 -2.13; O 93: 0.98 -2.75 2.46; O 157: -0.12 2.28 3.31; O 156: 0.31 -2.67 -2.48; Ga 17: 2.44 -1.56 2.55; Ga 39: 1.13 0.98 3.79; Ga 10: 3.41 -0.45 -1.54; Zn 65: -2.31 -3.21 0.40; Ga 13: -3.93 -0.29 1.55; Ga 27: -1.87 1.43 3.74; Ga 20: -3.84 2.98 1.46; Ga 23: -5.43 5.04 -0.60; O 159: -4.42 3.54 -0.23", "electrons": "one more than O²⁻, OH⁻, H⁻ and H₂ need", "spin's_spread": {"r²SCAN": 0.047, "LAK": 0.046, "HSE06": 0.042}, "atom_with_the_most_spin_in_its_sphere": {"r²SCAN": "Ga 40", "LAK": "Ga 40", "HSE06": "Ga 40"}, "nuclei,_which_are_any_H_and_the_atoms_with_the_most_spin_or_contact_density": [{"nucleus": "¹H of atom 167", "neighbours_(and_how_many_O_each_metal_has)": "Zn at 1.71 Å (3 O), Ga at 1.76 Å (4 O); nearest O at 2.45 and 2.56 Å", "spin_in_s,_p_and_d": {"r²SCAN": "0.001 0.000 0.000", "LAK": "0.001 0.000 0.000", "HSE06": "0.001 0.000 0.000"}, "isotropic_coupling_MHz": {"r²SCAN": 4.6, "LAK": 3.3, "HSE06": 2.9}, "principal_values_MHz": {"r²SCAN": [3.5, 3.8, 6.4], "LAK": [2.2, 2.5, 5.2], "HSE06": [1.8, 2.1, 4.8]}}, {"nucleus": "⁶⁹Ga of atom 40", "neighbours": "O at 1.81, 1.82 and 2.00 Å; nearest metal Ga at 2.65 Å", "from_the_defect_Å": 2.53, "in_the_perfect_film": "O at 1.82, 1.85, 1.85 and 1.96 Å; nearest metal Zn at 2.90 Å", "moved_from_there_Å": 0.69, "spin_in_s,_p_and_d": {"r²SCAN": "0.081 0.082 0.017", "LAK": "0.083 0.085 0.016", "HSE06": "0.085 0.086 0.019"}, "isotropic_coupling_MHz": {"r²SCAN": 1597, "LAK": 1628, "HSE06": 1658}, "principal_values_MHz": {"r²SCAN": [1534, 1541, 1715], "LAK": [1559, 1567, 1757], "HSE06": [1593, 1599, 1783]}}, {"nucleus": "¹⁷O of atom 90", "neighbours_(and_how_many_O_each_metal_has)": "Ga at 1.96 Å (4 O), Ga at 2.00 Å (3 O), Ga at 2.11 Å (4 O), Ga at 2.14 Å (5 O)", "from_the_defect_Å": 3.16, "in_the_perfect_film": "Ga at 1.94 Å (4 O), Ga at 1.96 Å (4 O), Ga at 1.99 Å (4 O)", "moved_from_there_Å": 0.22, "spin_in_s,_p_and_d": {"r²SCAN": "0.016 0.081 0.000", "LAK": "0.016 0.084 0.000", "HSE06": "0.017 0.082 0.000"}, "isotropic_coupling_MHz": {"r²SCAN": -152, "LAK": -150, "HSE06": -159}, "principal_values_MHz": {"r²SCAN": [-135, -136, -185], "LAK": [-134, -134, -181], "HSE06": [-141, -142, -193]}}, {"nucleus": "⁶⁹Ga of atom 20", "neighbours": "O at 1.86, 1.87, 1.91 and 2.11 Å; nearest metal Ga at 2.65 Å", "from_the_defect_Å": 4.86, "in_the_perfect_film": "O at 1.83, 1.84, 1.87 and 1.94 Å; nearest metal Zn at 2.83 Å", "moved_from_there_Å": 0.12, "spin_in_s,_p_and_d": {"r²SCAN": "0.043 0.030 0.014", "LAK": "0.042 0.030 0.013", "HSE06": "0.044 0.032 0.016"}, "isotropic_coupling_MHz": {"r²SCAN": 848, "LAK": 826, "HSE06": 864}, "principal_values_MHz": {"r²SCAN": [818, 827, 900], "LAK": [793, 802, 884], "HSE06": [832, 841, 919]}}, {"nucleus": "¹⁷O of atom 159", "neighbours_(and_how_many_O_each_metal_has)": "Ga at 1.85 Å (4 O), Ga at 1.87 Å (4 O), Zn at 1.94 Å (4 O)", "from_the_defect_Å": 5.59, "in_the_perfect_film": "Ga at 1.83 Å (4 O), Ga at 1.87 Å (4 O), Zn at 1.94 Å (4 O)", "moved_from_there_Å": 0.14, "spin_in_s,_p_and_d": {"r²SCAN": "0.011 0.053 0.000", "LAK": "0.011 0.056 0.000", "HSE06": "0.012 0.051 0.000"}, "isotropic_coupling_MHz": {"r²SCAN": -104, "LAK": -104, "HSE06": -106}, "principal_values_MHz": {"r²SCAN": [-93, -94, -126], "LAK": [-94, -94, -125], "HSE06": [-95, -95, -128]}}, {"nucleus": "⁶⁹Ga of atom 23", "neighbours": "O at 1.79, 1.85, 1.88 and 1.90 Å; nearest metal Zn at 3.05 Å", "from_the_defect_Å": 7.38, "in_the_perfect_film": "O at 1.79, 1.87, 1.88 and 1.89 Å; nearest metal Ga at 3.05 Å", "moved_from_there_Å": 0.07, "spin_in_s,_p_and_d": {"r²SCAN": "0.005 0.004 0.002", "LAK": "0.005 0.004 0.002", "HSE06": "0.005 0.004 0.002"}, "isotropic_coupling_MHz": {"r²SCAN": 106, "LAK": 96, "HSE06": 91}, "principal_values_MHz": {"r²SCAN": [102, 103, 113], "LAK": [91, 93, 103], "HSE06": [87, 88, 98]}}, {"nucleus": "⁶⁹Ga of atom 13", "neighbours": "O at 1.79, 1.86, 1.93 and 1.96 Å; nearest metal Ga at 3.11 Å", "from_the_defect_Å": 3.97, "in_the_perfect_film": "O at 1.79, 1.85, 1.92 and 1.99 Å; nearest metal Ga at 3.13 Å", "moved_from_there_Å": 0.05, "spin_in_s,_p_and_d": {"r²SCAN": "0.005 0.004 0.001", "LAK": "0.005 0.004 0.001", "HSE06": "0.005 0.004 0.001"}, "isotropic_coupling_MHz": {"r²SCAN": 104, "LAK": 89, "HSE06": 89}, "principal_values_MHz": {"r²SCAN": [100, 101, 111], "LAK": [86, 86, 97], "HSE06": [85, 85, 96]}}], "ESR_pattern's_standard_deviation_mT": {"whole": {"r²SCAN": 72.7, "LAK": 73.3, "HSE06": 75.0}, "without_the_nucleus_that_adds_most": {"r²SCAN": 34.7, "LAK": 33.6, "HSE06": 35.1}}, "run_times": ["r²SCAN single point with spin, and hyperfine couplings, in VASP (168 atoms): 1,460 s on 16 vCPUs (AMD EPYC).", "LAK single point with spin, and hyperfine couplings, in VASP (168 atoms): 2,084 s on 16 vCPUs (AMD EPYC).", "HSE06 single point with spin, and hyperfine couplings, in VASP (168 atoms): 3,958 s on 32 vCPUs (AMD EPYC)."]}